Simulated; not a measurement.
{"formula": "LaNi2Rh3", "space_group": "P6/mmm", "property": "surface energy and work function", "of": {"face": "(1 0 -1 0)", "terminations": ["LaRh, with Ni at 1.52 Å beneath it as cut", "Ni, with 2 Rh at 0.76 Å beneath it as cut"]}, "method": {"name": "r²SCAN on a slab", "program": "dft", "known_error": "In our r²SCAN tests, work functions were 0.2 eV too low on average and up to 0.7 (37 faces of 16 crystals), and five elements' mean surface energies within 21% of measurement; compounds' are untested."}, "notes": ["The slab has no spin, so any moment that Ni would take up at the face is left out.", "The surface stress is rough: in our test on one face of a metal, it went from 0.8 to 1.9 N/m with the mesh and the thickness.", "The slab's two sides differ, so its energy and stress are their means, and any pair of numbers is in the order of the terminations.", "The slab is bare and stoichiometric. A learned potential (PET-OMat) chose its cut and starting positions, from which r²SCAN relaxed it, with its middle held. A reconstruction may have been missed, and no other thickness was tried."], "structure": {"cell": {"a": 5.257, "c": 4.008}, "sites": [["La", "1a", 0, 0, 0], ["Ni", "2c", "1/3", "2/3", 0], ["Rh", "3g", 0.5, 0, 0.5]], "relaxed_in": "r²SCAN", "starting_structure": "a calculated one from the Materials Project", "slab": {"atoms": 18, "thickness_A": 13.7, "surface_cell": {"a": 4.01, "b": 5.26, "gamma": 90.0}}}, "values": {"mean_surface_energy_J_per_m2": 2.0, "work_function_eV": [3.05, 5.23], "mean_tensile_surface_stress_averaged_over_directions_N_per_m": 1.3, "outer_atoms_move_out_from_slab_middle_A": [{"Rh": 0.01, "La": -0.23}, {"Ni": -0.31}]}, "ground_state": {"method": "r²SCAN", "program": "dft", "energy_above_hull_meV_per_atom": 6, "magnetic_order": "none"}, "notes_on_the_results": {"notes": ["The cut breaks 19.0 La–Rh (3.31 Å), 14.2 La–Ni (3.03 Å), 9.5 Ni–Rh (2.51 Å), 9.5 Rh–Rh (2.63 Å) and 4.7 Ni–Ni (3.03 Å) bonds per nm², for the two new faces together."]}, "run_times": {"this_property": ["The learned potential PET-OMat, first guess at the structure, which DFT may not use (6 atoms): 7 s on 4 vCPUs (AMD EPYC).", "The learned potential PET-OMat, screening and relaxations of candidate slabs, 4 runs (at most 112 atoms): from 45 s (1 face) to 3.8 min (12 faces) on 16 vCPUs (AMD EPYC), summing to 6.6 min.", "r²SCAN relaxation in a fixed cell (18 atoms, 63 k-points, cell with vacuum, 5 steps): 85 s on 4 vCPUs (Intel Xeon 6975P-C).", "r²SCAN relaxation in a fixed cell (30 atoms, 49 k-points, cell with vacuum, 6 steps): 94 s on 16 vCPUs (Intel Xeon).", "r²SCAN single point, 2 runs (cell with vacuum): 85 s (18 atoms, 154 k-points) and 99 s (30 atoms, 121 k-points) on 16 vCPUs.", "r²SCAN single point, 2 runs (6 atoms): 19 s (2,662 k-points) and 72 s (2,310 k-points) on 4 vCPUs.", "r²SCAN relaxation in a fixed cell, 4 runs (cell with vacuum): from 22 s (24 atoms, 49 k-points, 4 steps) to 5.4 min (60 atoms, 24 k-points, 8 steps) on 16 vCPUs, summing to 9.6 min.", "r²SCAN single point, 6 runs: from 28 s (12 atoms, 1,122 k-points) to 5.3 min (60 atoms, 54 k-points, cell with vacuum) on 16 vCPUs, summing to 11 min.", "r²SCAN single point (6 atoms, 2,057 k-points): 9 s on 4 vCPUs (AMD EPYC).", "Together these used 8.8 vCPU-hours.", "These runs were for 6 cuts of its faces together."]}}